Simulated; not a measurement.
{"formula": "RaEu2NiO5", "space_group": "Immm", "property": "Bader charges", "method": {"name": "r²SCAN+U (U = 2.4 eV on Ni), with Bader's analysis of the density", "program": "our DFT code", "known_error": "In our tests on over 100 crystals, our DFT code's and VASP's mean charges of an element differed by 0.01 e in the median, and by about 0.3 e at most, in perchlorates, where our DFT code's match a calculation with all the electrons."}, "notes": ["A Bader charge is not an oxidation state: in a salt it's usually smaller, and in an alloy it also counts how the atoms share the space.", "Our own script averages the atoms' charges, and gives any maximum of the density on a bond between two like atoms of a non-metal or metalloid to those atoms.", "The values leave out spin–orbit coupling.", "The remaining notes are on the crystal's structure and ground state.", "Nearly all the compounds of Ra from which the hull is built are copies of like elements' compounds, so a missing competing phase is likelier than usual.", "r²SCAN puts Eu's filled 4f levels too high, which narrows the gap of a compound of divalent Eu or closes it, and its volume can be 5% too small. It also binds trivalent Eu too weakly, by about 0.6 eV for each Eu atom beyond its usual error, in our test against measurement.", "Beside the open 4f shell of trivalent Ce, Eu or Yb, the gap in r²SCAN+U usually opens at the 4f levels, and was 4 to 8 times too narrow in our tests on five oxides.", "r²SCAN+U can choose the wrong magnetic order, or give one to a crystal that really has none."], "caution": "The crystal's structure or ground state is in some doubt; see the notes after the results.", "structure": {"cell": {"a": 3.839, "b": 5.908, "c": 11.525}, "sites": [["Ra", "2a", 0, 0, 0], ["Eu", "4j", 0.5, 0, 0.2972], ["Ni", "2c", 0.5, 0.5, 0], ["O", "2d", 0.5, 0, 0.5], ["O", "8l", 0, 0.2373, 0.3532]], "relaxed_in": "r²SCAN+U (U = 2.4 eV on Ni)", "starting_structure": "a guess, made by putting other elements into another crystal's structure, with its cell estimated from like compounds, by learned potentials and a fit to DFT's volumes"}, "values": {"mean_charges_e": {"Ra": 1.58, "Eu": 2.01, "Ni": 1.25, "O": -1.37}, "mean_basin_volumes_Å3": {"Ra": 25.9, "Eu": 15.0, "Ni": 8.7, "O": 13.2}}, "ground_state": {"method": "r²SCAN+U", "program": "our DFT code", "energy_above_hull_meV_per_atom": 0, "magnetic_order": "antiferromagnetic"}, "notes_on_the_results": {"notes": ["The remaining notes are on the crystal's structure and ground state.", "Its Eu has a moment of about 6 μB, which marks it as trivalent, or nearly so. The real trivalent ion has no moment in its ground state, since its orbital moment, which is left out here, cancels its spin. r²SCAN+U also puts its one empty majority-spin 4f level at or just above the Fermi level, which closes any real gap or makes it far too narrow."]}, "run_times": {"this_property": ["Our DFT code, r²SCAN+U single point with Bader charges (18 atoms, 240 k-points, spin-polarised): 1.7 min on 16 vCPUs (Intel Xeon)."]}}